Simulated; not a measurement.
{"formula": "K4AgBr6", "space_group": "P4/mnc", "property": "refractive index and optical absorption", "method": {"name": "r²SCAN+rVV10 by independent particles, moved to HSE06's gap, without excitons, local fields, phonons or spin–orbit coupling", "program": "dft", "known_error": "We have no test on magnets, and in our tests on 54 other crystals with direct gaps over 1.2 eV, it missed the refractive index measured below the gap by 3% on average."}, "notes": ["The onsets share the error of HSE06's gap. We have no test on such magnets, and in our tests on 44 magnetic insulators of 3d metals HSE06 missed the measured gap by 0.7 eV on average.", "The remaining notes are on the crystal's structure and ground state.", "r²SCAN+rVV10 can choose the wrong magnetic order, or give one to a crystal that really has none."], "caution": "Some of these results are doubtful; see the notes after them.", "values": {"refractive_index_at_long_wavelengths": 2.9, "electronic_permittivity": 10.1, "refractive_index_at_589_nm": 0.8, "refractive_index_at_589_nm_by_polarisation": {"across c": 1.15, "along c": 0.11}, "birefringence_at_long_wavelengths": 2.802, "birefringence_at_589_nm": 1.04, "abbe_number": null, "onset_of_direct_absorption_at_1_per_μm_eV": 0.9, "onset_above_band_gap_eV": 0.07, "onset_of_direct_absorption_at_10_per_μm_eV": 0.93, "direct_absorption_at_589_nm_per_μm": 19, "efficiency_of_an_ideal_solar_cell_0.5_μm_thick_by_direct_absorption_percent": 24.4}, "structure": {"cell": {"a": 8.781, "c": 8.586}, "sites": [["K", "8g", 0.157, 0.657, 0.25], ["Ag", "2a", 0, 0, 0], ["Br", "4e", 0, 0, 0.303], ["Br", "8h", 0.1161, 0.3129, 0]], "relaxed_in": "r²SCAN+rVV10", "starting_structure": "a calculated one from the Alexandria database"}, "ground_state": {"method": "r²SCAN+rVV10", "program": "dft", "energy_above_hull_meV_per_atom": 17, "magnetic_order": "antiferromagnetic"}, "notes_on_the_results": {"notes": ["Every transition is moved up by 0.67 eV, which makes the least direct gap 0.83 eV, as in HSE06. That is also its band gap.", "The transition across r²SCAN+rVV10's least direct gap is forbidden or nearly so: its Kane energy 2|p|²/m is under 0.01 eV. The first transition at that point whose mean Kane energy is 1 eV or more lies 0.13 eV higher.", "The polarisations' onsets lie close together: their spread, from where one reaches 1 per μm to where all do, is 0.04 eV.", "Up to 8 eV, the mean ε₂, smoothed by 0.1 eV, has peaks of 35 at 1.0 eV, 2.9 at 1.9 eV, 0.67 at 2.7 eV and 1.2 at 3.3 eV.", "Light of 589 nm lies above the direct gap, so the index there is the real part of a complex one, which we haven't tested and which can change fast with the wavelength. The mean index doesn't rise from 656 nm to 486, where it is 1.70 and 1.33, so it has no Abbe number.", "The mean indices, the absorption, its onsets and the efficiency are from n and k averaged over the three principal polarisations, whose permittivities are the eigenvalues of the complex tensor. The electronic permittivity is the mean of those eigenvalues in the static limit, and so needn't be the mean index squared. At 589 nm the three polarisations have indices of 0.11, 1.15 and 1.15, and coefficients 4πk/λ of 34, 11 and 11 per μm. Where the polarisations differ much, a real film or powder can be far from their mean, depending on its grains' size and orientation. For the first polarisation, ε₁ is negative, and a flat face would reflect 88% of the light, so the coefficient says how fast light dies away inside the crystal, and not how much of a beam is absorbed. Strong transitions at lower photon energies push at least one polarisation's ε₁ near or below zero there. Local fields and those transitions' lifetimes would move and weaken that resonance, so the values at this wavelength are only rough.", "Sunlight (AM1.5G) offers 52.8 mA/cm² above the band gap of 0.83 eV, of which a film 500 nm thick on a mirror, with no reflection at its front, absorbs 48.8. With only the radiative loss of a perfect absorber with that gap, a film's efficiency would be 24.4%. That is as uncertain as the absorption near the edge.", "At photon energies where a polarisation has a negative ε₁ and an ε₂ under 0.05, it reflects light and hardly absorbs it, so its k counts as zero in the absorption, the onsets and the efficiency. That holds for a uniform film, and for these smeared lines, which have no far tails. Lines with tails could absorb much of that light, and so could a film of very fine grains, unless all three ε₁ are negative. Counting that k would raise the efficiency from 24.4 to 26.1%. Part of the solar current comes from photon energies at which a polarisation has a negative ε₁, and a flat face would reflect over 90% of its light. Leaving those k out would lower the efficiency from 24.4 to 19.8%.", "The shift exceeds the gap that it corrects, so the strength of the absorption near the edge is uncertain. Where that absorption is strong, the index is uncertain too, even at long wavelengths. In a magnet one shift for all transitions is crude, and those within an ion's own shell, which colour many such crystals, are missing.", "The order of its spins splits polarisations that the given structure makes alike, so the spread of the onsets is unsure, and the birefringence may owe something to that order.", "The remaining notes are on the crystal's structure and ground state.", "In r²SCAN+rVV10, a gap as narrow as this crystal's is often half the real one, or less."]}, "run_times": {"this_property": ["HSE06 single point with band energies, 2 runs (44 atoms, 4 k-points, spin-polarised): 1.9 min (bands at 4 k-points) and 2.9 min (bands at 6 k-points) on 32 vCPUs.", "PBEsol+U single point (44 atoms, 2 k-points, spin-polarised): 12 s on 4 vCPUs (Intel Xeon).", "HSE06 single point (44 atoms, 4 k-points, spin-polarised): 57 s on 32 vCPUs (Intel Xeon).", "r²SCAN+rVV10 single point with independent-particle optics (44 atoms, 64 k-points, 424 bands, k·p interpolation between the k-points, spin-polarised): 8.4 min on 16 vCPUs (Intel Xeon).", "r²SCAN+rVV10 single point with independent-particle optics (44 atoms, 64 k-points, 1 k-point for the optics, 56 empty bands, spin-polarised): 4.2 min on 16 vCPUs (Intel Xeon).", "Together these used 6.5 vCPU-hours."]}}